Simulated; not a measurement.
{"material": "amorphous Ge₈Sb₈Te₈₄", "nominal_atomic_percent": {"Ge": 8.0, "Sb": 8.0, "Te": 84.0}, "how_its_cells_were_made": "A learned potential (a NEP) cooled 6 melts of about 100 atoms (starting temperature 1200 K) at 0.7 to 2.1 K/ps, under 0.3 GPa, and another, PET-MAD, annealed them. VASP, in r²SCAN+rVV10 without spin, then relaxed each glass's atoms and volume at 0 K. The melts were cooled under a load, which was chosen to bring six trial glasses near their measured densities. So fast a quench leaves more disorder than a real glass has, and the composition may really crystallise or unmix.", "cell": "Number 1 of 6. One cell's values scatter about the glass's.", "atoms_in_the_cell": {"Ge": 8, "Sb": 8, "Te": 84}, "structure": {"method": "A learned potential's quench, last relaxed in r²SCAN+rVV10 by our DFT code.", "cubic_cell_side_angstrom": 15.285, "positions_angstrom": {"Ge": [[4.55, 8.51, 8.26], [1.6, 14.9, 7.36], [10.66, 11.38, 2.09], [2.35, 3.58, 10.81], [5.07, 7.69, 4.42], [12.89, 14.73, 7.01], [4.01, 4.23, 3.5], [11.65, 15.17, 11.62]], "Sb": [[8.47, 12.6, 5.14], [2.93, 0.09, 3.25], [8.36, 1.1, 6.74], [5.16, 8.56, 12.1], [0.52, 8.12, 2.35], [8.02, 6.44, 7.69], [7.82, 14.25, 10.03], [0.33, 7.09, 11.1]], "Te": [[5.14, 4.53, 7.62], [9.09, 4.59, 9.69], [2.25, 14.08, 14.81], [6.43, 2.89, 9.79], [12.99, 0.98, 13.67], [15.11, 4.9, 13.57], [13.68, 13.69, 4.4], [5.96, 11.84, 6.42], [2.69, 10.63, 12.56], [13.56, 13.3, 0.7], [5.74, 4.57, 12.99], [8.09, 4.32, 14.98], [9.78, 7.81, 0.88], [14.65, 1.52, 6.41], [9.41, 1.15, 10.95], [4.07, 9.95, 3.61], [6.47, 8.81, 6.31], [10.67, 2.86, 8.11], [10.74, 6.96, 6.73], [9.06, 12.21, 11.56], [2.82, 9.34, 1.24], [14.59, 9.81, 6.01], [4.41, 6.36, 14.75], [2.82, 10.58, 7.71], [5.56, 2.52, 1.53], [6.08, 10.13, 9.84], [11.94, 9.01, 2.22], [1.84, 4.81, 1.85], [7.23, 6.6, 11.52], [7.18, 0.65, 13.14], [11.32, 7.04, 9.81], [3.01, 6.11, 10.55], [9.92, 10.11, 5.68], [10.04, 8.6, 13.56], [3.35, 6.07, 5.55], [11.04, 4.27, 5.73], [14.05, 5.07, 9.16], [0.27, 12.19, 14.19], [14.37, 8.65, 15.21], [6.86, 6.37, 3.06], [6.9, 10.17, 13.7], [7.28, 4.2, 5.87], [13.12, 0.94, 9.71], [10.97, 13.7, 3.38], [12.09, 11.11, 6.97], [9.55, 13.89, 7.78], [13.42, 3.53, 11.63], [5.28, 0.25, 15.22], [8.66, 8.79, 9.76], [10.46, 1.32, 4.82], [2.82, 2.28, 4.98], [6.72, 15.24, 4.57], [1.59, 13.55, 5.0], [10.86, 1.01, 0.19], [3.16, 0.0, 12.25], [1.76, 2.86, 13.29], [15.2, 12.88, 10.75], [9.42, 14.31, 14.19], [14.05, 1.25, 3.65], [11.77, 12.6, 11.04], [1.48, 8.32, 13.64], [12.31, 4.36, 0.93], [14.62, 10.57, 3.27], [12.99, 9.23, 10.84], [8.17, 1.92, 2.87], [11.42, 11.93, 14.84], [6.6, 13.09, 1.29], [0.87, 3.33, 8.64], [3.37, 12.98, 9.03], [0.4, 0.28, 11.17], [10.17, 4.01, 13.33], [0.68, 0.45, 1.51], [8.04, 10.92, 2.59], [14.52, 7.13, 5.99], [13.26, 5.8, 3.17], [9.83, 4.35, 2.2], [11.66, 6.45, 12.74], [3.86, 1.64, 9.77], [6.46, 7.77, 0.66], [0.13, 4.14, 3.93], [4.82, 11.76, 14.68], [14.93, 13.02, 7.92], [5.0, 14.45, 7.1], [0.17, 9.52, 9.49]]}}, "density": {"method": "The volume that VASP's r²SCAN+rVV10 gave after the learned potential's quench.", "known_error": "It was about 4% under the measured density in 32 chalcogenide glasses and films.", "g_per_cm3": 5.71}, "thermal_conductivity": {"method": "Calculated by the harmonic theory of Allen and Feldman, in r²SCAN+rVV10 without spin, by our plane-wave PAW DFT code. That relaxed the cell's atoms again at its volume, to 0.003 eV/Å, and found its force constants by perturbation theory, at 300 eV and Γ. They were interpolated to 4×4×4 wavevectors. The long-ranged forces of the Born charges are left out in this cell, where the filled and empty levels at that k-point, which may be a defect's, lie within 0.5 eV, and the levels there are smeared by 0.05 eV. A mode's diffusivity sums its couplings to the others by the heat flux, and we gave that sum's delta function a Gaussian's standard deviation of 0.26 meV, which is four spacings of the lower half of the modes. The modes have Bose–Einstein statistics, and the structure is frozen at every temperature. Anharmonicity, the long free paths of sound waves, any electrons' heat and a film's interfaces are left out.", "known_error": "It usually reads low, and it failed its check on changes. For about 35 chalcogenide glasses and films at room temperature, it gave a median of about 0.75 of the measured value, and 0.6 to 1.15 for eight in ten. Most bulk selenides read about 0.7, as did Ge₂Sb₂Te₅, the best-measured film, while one laboratory's films and two Te-rich glasses mostly read high. It followed the changes among bulk Ge–Ga–Se glasses, but among like tellurides it did worse than assuming none. Other temperatures are unchecked, and many such glasses soften or crystallise below 600 K.", "at_300_k_w_per_m_k": 0.137, "along_x_y_and_z_at_300_k_w_per_m_k": [0.132, 0.139, 0.141], "by_temperature_w_per_m_k": {"100 K": 0.13, "150 K": 0.134, "200 K": 0.136, "250 K": 0.137, "300 K": 0.137, "400 K": 0.138, "500 K": 0.138, "600 K": 0.138}}, "notes_on_the_results": {"remarks": ["1 of the 6 melts showed Bragg peaks at first, and ended amorphous only when cooled again, faster."]}, "run_times": ["r²SCAN+rVV10 relaxation, perturbation theory and Allen–Feldman sums in our DFT code (100 atoms): 3,728 s on 16 vCPUs (AMD EPYC)."]}